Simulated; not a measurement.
{"formula": "BaSr(CN2)Cl2", "space_group": "Cm", "property": "refractive index and optical absorption", "method": {"name": "r²SCAN by independent particles, moved to HSE06's gap, without excitons, local fields, phonons or spin–orbit coupling", "program": "dft", "known_error": "In our tests on 54 crystals with direct gaps over 1.2 eV, it missed the refractive index measured below the gap by 3% on average, while Abbe numbers were about a quarter too high, and absorption near the edge was often only half the measured."}, "notes": ["Local fields, which are strong in a molecule or a molecular ion, would lower the index most along its bonds, and can halve the birefringence.", "The onsets rest on HSE06's gap, which is too narrow in such halides, and leave out excitons, which lower a real edge and so take back part of that error. In our tests on five, that gap lay from 1.5 eV under the measured edge of absorption to 0.3 above it.", "Coordinates of k are in the reciprocal axes of the conventional cell.", "The remaining notes are on the crystal's structure and ground state.", "The gap in r²SCAN is typically 20 to 30% too narrow, by our tests."], "structure": {"cell": {"a": 9.826, "b": 4.423, "c": 7.492, "beta": 97.55}, "sites": [["Ba", "2a", 0, 0, 0], ["Sr", "2a", 0.3603, 0, 0.5436], ["C", "2a", 0.6767, 0, 0.7575], ["N", "2a", 0.563, 0, 0.8094], ["N", "2a", 0.7905, 0, 0.7056], ["Cl", "2a", 0.0479, 0, 0.4316], ["Cl", "2a", 0.3123, 0, 0.1371]], "relaxed_in": "r²SCAN", "starting_structure": "a calculated one from the Open Quantum Materials Database"}, "values": {"refractive_index_at_long_wavelengths": 1.75, "electronic_permittivity": 3.07, "refractive_index_at_589_nm": 1.78, "refractive_index_at_589_nm_by_polarisation": {"along b": 1.69, "at 25° from c": 1.7, "at 18° from a": 1.94}, "birefringence_at_long_wavelengths": 0.231, "birefringence_at_589_nm": 0.253, "abbe_number": 38, "onset_of_direct_absorption_at_1_per_μm_eV": 5.67, "onset_above_band_gap_eV": 0.43, "onset_of_direct_absorption_at_10_per_μm_eV": 5.75, "direct_absorption_at_589_nm_per_μm": 0, "efficiency_of_an_ideal_solar_cell_0.5_μm_thick_by_direct_absorption_percent": 0.0}, "ground_state": {"method": "r²SCAN", "program": "dft", "energy_above_hull_meV_per_atom": 8, "magnetic_order": "none"}, "notes_on_the_results": {"notes": ["Every transition is moved up by 0.83 eV, which makes the least direct gap 5.56 eV, as in HSE06. The band gap in HSE06 is 5.25 eV, and without phonons nothing is absorbed between the two.", "The transition across r²SCAN's least direct gap, at the zone-boundary point k = (1, 0, 0), is weak: its Kane energy 2|p|²/m is 0.05 eV, as a mean over polarisations. The first transition at that point whose mean Kane energy is 1 eV or more lies 0.91 eV higher.", "Some polarisation reaches 1 per μm at 5.65 eV, and at 5.76 eV all of them do, a spread of 0.12 eV. The first polarisation lies at 31° from a and the last along b, 90° apart.", "Up to 13 eV, the mean ε₂, smoothed by 0.1 eV, has peaks of 2.6 at 6.6 eV, 4.2 at 8.5 eV, 4.2 at 9.1 eV and 3.1 at 11.5 eV."]}, "run_times": {"this_property": ["HSE06 single point with band energies (7 atoms, 30 k-points, bands at 5 k-points): 11 s on 16 vCPUs (Intel Xeon).", "r²SCAN single point with independent-particle optics (7 atoms, 108 k-points, 65 bands, k·p interpolation between the k-points): 18 s on 4 vCPUs (AMD EPYC).", "r²SCAN single point with independent-particle optics (7 atoms, 108 k-points, 1 k-point for the optics, 28 empty bands): 18 s on 4 vCPUs (Intel Xeon).", "Together these used 5.3 vCPU-minutes."]}}